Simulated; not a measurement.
{"formula": "InWO4", "space_group": "Cmmm", "property": "band gap", "method": {"name": "HSE06, without phonons or spin–orbit coupling", "program": "dft", "known_error": "In our one test on a magnet of a 4d or 5d metal HSE06's gap was about 2 eV wider than the measured one, and in 44 magnetic insulators of 3d metals it missed by 0.7 eV on average."}, "notes": ["The least direct gap is taken within one spin.", "HSE06's band edges were sought on its k-mesh, at points where the ground state's bands lie at or near their edges, and where its own levels pointed to a narrower gap. So a place that symmetry doesn't fix is usually taken from those bands, and is only rough.", "Spin–orbit coupling, which is left out, may change this gap.", "An atomic sphere holds only a third to three quarters of a 4d or 5d ion's spin.", "Coordinates of k are in the reciprocal axes of the conventional cell.", "The remaining notes are on the crystal's structure and ground state.", "The gap in r²SCAN+U may be too narrow, but a U on Mo or W can also open a gap in a crystal that is really a metal.", "The magnetic orders were compared without spin–orbit coupling, which is strong on W, and can change which is lowest.", "r²SCAN+U can choose the wrong magnetic order, or give one to a crystal that really has none.", "A U can give moments to a compound with one d electron that really has none, as it does the metal SrVO₃, and VO₂, whose ions really pair."], "caution": "Some of these results are doubtful; see the notes after them.", "values": {"band_gap_eV": 1.88, "gap_type": "between opposite spins", "valence_top_at": "near k = (0.01, 0.99, 0.23)", "conduction_bottom_at": "Γ", "least_direct_gap_eV": 2.13, "least_direct_gap_at": "near k = (0.66, 0.01, 0.22)", "band_gap_with_spin_orbit_eV": null, "sizes_of_the_largest_moments_within_atomic_spheres_μB": {"W": 0.44}}, "structure": {"cell": {"a": 6.641, "b": 6.765, "c": 3.235}, "sites": [["In", "2a", 0, 0, 0], ["W", "2c", 0.5, 0, 0.5], ["O", "4h", 0.2141, 0, 0.5], ["O", "4i", 0, 0.318, 0]], "relaxed_in": "r²SCAN+U (U = 3 eV on W)", "starting_structure": "a calculated one, made by putting other elements into a structure from the Materials Project or the Crystallography Open Database and relaxing it with the learned potential PET-OMat"}, "ground_state": {"method": "r²SCAN+U", "program": "dft", "energy_above_hull_meV_per_atom": 0, "band_gap_eV": 2.06, "band_gap_with_spin_orbit_eV": 2.05, "magnetic_order": "ferromagnetic", "kind_of_order_is_decided_in_this_method": false}, "notes_on_the_results": {"notes": ["The valence top is in the majority spin, and the conduction bottom in the other.", "HSE06 can hold up moments and open a false gap in a compound of a 4d or 5d metal that is really a metal, as many ruthenates and molybdates are.", "HSE06 with spin–orbit coupling isn't set up here for magnets. The change that the coupling makes in r²SCAN+U would leave a gap of 1.87 eV, but what it does to this partly filled shell there needn't hold in HSE06.", "The remaining notes are on the crystal's structure and ground state.", "Two compounds that might be among its lowest competing phases, W₈O₂₁ (from the Materials Project, space group Pbam, with 116 atoms in its primitive cell) and W₂₅O₇₃ (from the Materials Project, space group P2/c, with 196 atoms in its primitive cell), went uncalculated, so the energy above the hull may be too low.", "The magnetic order is undecided, since the lowest states are too close to rank with confidence.", "The gap depends on the order: in r²SCAN+U and on the same k-points, another state, with opposed spins and no net moment, has a gap that is 0.12 eV wider.", "A U works against bonds between atoms of Mo or W, and favours moments in their place: in our tests with r²SCAN, it removed the pairs of MoO₂'s measured structure, and took the real La₂Mo₂O₇ from 9 to 67 meV per atom above the hull. Here such atoms have moments and lie near enough to bond, so those moments, the structure and any gap may be false, and the crystal may seem more stable than it is."]}, "run_times": {"this_property": ["HSE06 single point with band energies, 2 runs (6 atoms, 147 k-points, bands at 5 k-points, spin-polarised): 52 to 64 s each on 16 vCPUs.", "PBEsol+U single point, 2 runs (6 atoms, 45 k-points, spin-polarised): 4 s each on 4 vCPUs (Intel Xeon).", "PBEsol+U search for the lowest filling of the orbitals (6 atoms, 45 k-points, spin-polarised, light settings): 11 s on 4 vCPUs (Intel Xeon).", "Together these used 32 vCPU-minutes."]}}